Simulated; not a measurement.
{"formula": "Ru6Ga5Al", "space_group": "Cmmm", "property": "orbital make-up of the electronic states", "method": {"name": "r²SCAN, with Löwdin's projections of the states", "program": "our DFT code", "known_error": "In our tests on 61 crystals, our DFT code and VASP agreed within 0.05 eV on a centre and 1 point on a share nine times in ten, but another choice of orbitals often changes a share by 10 to 60% of itself, and typically moves a centre by 0.1 eV, or by 0.3 for an early metal's d and 0.7 for a metal's p."}, "notes": ["Our DFT code projects the states on free atoms' orbitals, made orthogonal by Löwdin's method, and our own script averages over energy, so counts and shares are approximate.", "A shell's centre is the mean energy of the middle 80% of its filled states, over all its element's atoms, and its marks are the means around their 10% and 90% points. Its count includes its share of the bonds, so a formally empty shell has one too.", "Energies are from the Fermi level, and states are counted down to −12 eV, or −17 for Ga 4s, Ga 4p and Al 3p. A shell may have gaps between its marks, so its centre is a mean and needn't be a level. Weight in a distant band can pull a mark far out, and the centre too.", "Densities of states are of both spins, and are converged to about 5%, except beside narrow peaks and in dips. Those at the Fermi level are averaged over about 0.1 eV, so beside a steep edge they take in its tail.", "The rest of the states lies in shells that aren't named, such as most elements' outer s, or in no orbital, as between the atoms. Most metals' empty p shells aren't projected on, so their neighbours' counts and shares take in part of that weight."], "structure": {"cell": {"a": 4.238, "b": 12.716, "c": 5.984}, "sites": [["Ru", "4k", 0, 0, 0.248], ["Ru", "8n", 0, 0.3327, 0.2508], ["Ga", "2b", 0.5, 0, 0], ["Ga", "4i", 0, 0.1666, 0], ["Ga", "4j", 0, 0.1645, 0.5], ["Al", "2c", 0.5, 0, 0.5]], "relaxed_in": "r²SCAN", "starting_structure": "a calculated one from the Alexandria database"}, "values": {"filled_shells": {"Ru 4d": {"electrons_per_atom": 7.5, "centre_eV": -2.09, "lower_mark_eV": -5.0, "upper_mark_eV": -0.4}, "Ga 4s": {"electrons_per_atom": 0.9, "centre_eV": -7.51, "lower_mark_eV": -9.5, "upper_mark_eV": -4.9}, "Ga 4p": {"electrons_per_atom": 2.0, "centre_eV": -3.96, "lower_mark_eV": -7.8, "upper_mark_eV": -1.2}, "Al 3p": {"electrons_per_atom": 1.9, "centre_eV": -3.94, "lower_mark_eV": -8.1, "upper_mark_eV": -1.1}}, "states_at_the_fermi_level_per_eV_per_atom": 0.86, "mean_states_per_eV_per_atom_in_ranges_from_the_fermi_level": {"−1.5 to 0 eV": 1.14, "−0.3 to 0 eV": 0.92, "0 to 0.3 eV": 0.66, "0 to 1.5 eV": 0.29}, "shares_at_the_fermi_level_percent": {"Ru 4d": 89, "Ga 4p": 7, "Al 3p": 1, "the rest": 3}, "states_at_the_fermi_level_per_eV_per_atom_of_its_element": {"Ru 4d": 1.54, "Ga 4s": 0.008, "Ga 4p": 0.14, "Al 3p": 0.14}}, "ground_state": {"method": "r²SCAN", "program": "our DFT code", "energy_above_hull_meV_per_atom": 2, "magnetic_order": "none"}, "notes_on_the_results": {"notes": ["Within 1.5 eV of the Fermi level the density of states, per eV and atom and averaged over about 0.1 eV, is highest (1.37) at −0.65 eV. It stays above half of that from −2.12 to +0.13 eV, which reaches beyond those 1.5 eV. Within 1.5 eV of the Fermi level it is lowest (0.14) at +1.30 eV."]}, "run_times": {"this_property": ["Our DFT code, r²SCAN single point with density of states (12 atoms, 486 k-points, 2,816-point k-mesh for the density of states): 39 s on 16 vCPUs (AMD EPYC)."]}}